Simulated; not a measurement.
{"formula": "ScTi2Mo", "space_group": "P4/mmm", "property": "relaxed structure and formation energy", "method": {"name": "r²SCAN", "program": "dft", "known_error": "On alloys and other crystals with few anions or none in our tests, it missed measured formation enthalpies by 0.05 eV per atom and volumes by 1.5% on average. Its competing phases and elements may have used any of our builds. Put on one zero, their energies agreed within 0.13 meV per atom in nine of ten, but about one magnetic run in fifty ended in another state."}, "notes": ["A learned potential took the relaxation's first steps, and DFT finished it. No distortion of lower symmetry was looked for, except any that an order of spins or orbitals brings, so the crystal may be unstable against one.", "The hull is built from a list of measured and predicted phases of these elements, in the same method. Most of those were relaxed by a learned potential and then loosely by DFT, which in a few left the potential's cell as it was.", "In our tests the cohesive energies of 22 transition metals missed by 0.4 eV per atom on average, and a compound carries its elements' errors in proportion.", "The states at the Fermi level are averaged over about 0.1 eV.", "Our list of phases has no other structure of this formula, so none was compared."], "caution": "Some of these results are doubtful; see the notes after them.", "structure": {"cell": {"a": 3.261, "c": 6.964}, "sites": [["Sc", "1a", 0, 0, 0], ["Ti", "2h", 0.5, 0.5, 0.2983], ["Mo", "1b", 0, 0, 0.5]], "relaxed_in": "r²SCAN", "before_relaxation": {"source": "a calculated one from the Alexandria database", "space_group": "P4/mmm", "cell": {"a": 3.259, "c": 6.925}, "sites": [["Sc", "1a", 0, 0, 0], ["Ti", "2h", 0.5, 0.5, 0.2966], ["Mo", "1b", 0, 0, 0.5]]}}, "values": {"formation_energy_eV_per_atom": 0.005, "energy_above_hull_meV_per_atom": 70, "cohesive_energy_eV_per_atom": 4.75, "band_gap_eV": 0.0, "states_at_fermi_level_per_eV_per_atom": 0.89, "unenhanced_sommerfeld_coefficient_mJ_per_K2_per_mol_of_atoms": 2.1, "density_g_per_cm3": 5.31, "volume_Å3_per_atom": 18.51, "magnetic_order": "ferrimagnetic", "kind_of_order_is_decided_in_this_method": false, "net_moment_μB_per_formula_unit": 1.46, "dimensions_of_bonding": 3, "is_polar": false, "nearest_neighbours_Å": {"Ti–Mo": 2.7, "Sc–Ti": 3.1}, "neighbours": {"Sc": "8 Ti at 3.10 Å, 4 Sc at 3.26 Å and 2 Mo at 3.48 Å", "Ti": "4 Mo at 2.70 Å, 5 Ti (1 at 2.81 and 4 at 3.26 Å) and 4 Sc at 3.10 Å", "Mo": "8 Ti at 2.70 Å, 4 Mo at 3.26 Å and 2 Sc at 3.48 Å"}, "lowest_mixture_of_other_formulas": [{"formula": "Ti2Mo", "space_group": "C2/m", "share_of_atoms": 0.75, "formation_energy_eV_per_atom": -0.087, "structure_is_by_analogy": true}, {"formula": "Sc", "share_of_atoms": 0.25}], "energy_above_that_mixture_meV_per_atom": 70}, "notes_on_the_results": {"notes": ["The formation energy is relative to hcp Sc (ferromagnetic in r²SCAN, unlike the real metal; the moments lower that metal by about 40 meV per Sc atom), ω-Ti (lower in r²SCAN than its usual form) and bcc Mo.", "The magnetic order is undecided, since the lowest states are too close to rank with confidence. DFT often gives a metal weak moments that the real one lacks, so this one's may not be real."]}, "run_times": {"relaxation_and_ground_state": ["The learned potential PET-MAD, first guess at the structure, which DFT may not use (4 atoms): 14 s on 4 vCPUs (AMD EPYC).", "r²SCAN single point (4 atoms, 128 k-points, spin-polarised): 8 s on 4 vCPUs (AMD EPYC).", "r²SCAN relaxation (4 atoms, 486 k-points, spin-polarised, 4 steps): 16 s on 4 vCPUs (AMD EPYC).", "r²SCAN relaxation, 3 runs (spin-polarised, 4 steps): from 14 s (4 atoms, 2,800 k-points) to 32 s (8 atoms, 1,452 k-points) on 16 vCPUs (AMD EPYC), summing to 65 s.", "r²SCAN single point, 21 runs (light settings): from 6 s (4 atoms, 432 k-points) to 40 s (8 atoms, 243 k-points, spin-polarised) on 4 vCPUs (AMD EPYC), summing to 5.9 min.", "r²SCAN single point, 3 runs (8 atoms, spin-polarised): from 13 s to 21 s (both of those: 256 k-points, light settings) on 16 vCPUs (AMD EPYC), summing to 54 s.", "r²SCAN single point with band energies (4 atoms, 2,904 k-points, bands at 270 k-points, spin-polarised): 12 s on 16 vCPUs (AMD EPYC).", "Together these used 61 vCPU-minutes."]}}